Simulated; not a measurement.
{"formula": "Rb2PbPdF6", "space_group": "Fm-3m", "property": "band gap", "method": {"name": "HSE06, without phonons or spin–orbit coupling", "program": "dft", "known_error": "In our one test on a magnet of a 4d or 5d metal HSE06's gap was about 2 eV wider than the measured one, and in 44 magnetic insulators of 3d metals it missed by 0.7 eV on average."}, "notes": ["Whether the gap is direct is judged in the zone of the magnetic cell, which is twice as large as the crystal's primitive cell and folds its bands.", "Excitations within a partly filled d shell can absorb light far below this gap.", "Spin–orbit coupling, which is left out, may change this gap.", "The remaining notes are on the crystal's structure and ground state.", "r²SCAN can choose the wrong magnetic order, or give one to a crystal that really has none."], "values": {"band_gap_eV": 3.19, "gap_type": "indirect, but nearly direct", "least_direct_gap_eV": 3.21, "band_gap_with_spin_orbit_eV": null}, "structure": {"cell": {"a": 9.095}, "sites": [["Rb", "8c", 0.25, 0.25, 0.25], ["Pb", "4a", 0, 0, 0], ["Pd", "4b", 0.5, 0.5, 0.5], ["F", "24e", 0.2618, 0, 0]], "relaxed_in": "r²SCAN", "starting_structure": "a calculated one from the Alexandria database"}, "ground_state": {"method": "r²SCAN", "program": "dft", "energy_above_hull_meV_per_atom": 52, "band_gap_eV": 1.78, "band_gap_with_spin_orbit_eV": 1.69, "magnetic_order": "antiferromagnetic"}, "notes_on_the_results": {"notes": ["HSE06 with spin–orbit coupling isn't set up here for magnets. The change that the coupling makes in r²SCAN would leave a gap of 3.10 eV, but what it does to this partly filled shell there needn't hold in HSE06."]}, "run_times": {"this_property": ["HSE06 single point with band energies (20 atoms, 25 k-points, bands at 3 k-points, spin-polarised): 59 s on 16 vCPUs (Intel Xeon)."]}}